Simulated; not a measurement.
{"series": "MoO(CH2CHCH2)* → Mo(CH2CHCH2)* + O*, on the clean faces of conductors", "what_changes": "the face", "about": "These values are gathered from the members' own records, and the series may have further members that aren't given here. A pair of members is compared in the methods that have both. The methods disagree on it if two put it in opposite orders, each by more than any stated margin, and it's otherwise too close to tell if one is within that margin. Signs are counted likewise. A percentage is null where the mean size is within the margin. Agreement between methods doesn't show that they're right.", "quantities": [{"quantity": "the reaction's energy, in eV", "methods_and_checks": ["Plane-wave PAW DFT. rev-vdW-DF2 made the structures and vibrations, from starts that learned potentials proposed, and r²SCAN+rVV10, optB88-vdW and RPBE are single points on those structures. optB88-vdW is close kin to rev-vdW-DF2, so their agreement shows little, and RPBE has no dispersion, so it binds large fragments too weakly. A star marks what is adsorbed. Each fragment is alone in its cell on a clean face, where a film that grows is crowded and rough. Energies are electronic, with no zero-point energy unless they say so. Against 9 binding energies of H, O and small molecules on Ru, Rh and Ir, derived from measurements, the mean absolute error was 0.33 eV (29% of the mean size) in rev-vdW-DF2, 0.49 (43%) in r²SCAN+rVV10, 0.33 (29%) in optB88-vdW and 0.29 (25%) in RPBE. In rev-vdW-DF2, all of them were too strong. RPBE's error is mostly that of NH₃ and two alkanes, which it binds too weakly or not at all. In rev-vdW-DF2, 7 differences between them of over 0.2 eV (0.61 on average) were 25% off, and 100% had the right sign. So rev-vdW-DF2 missed our pass mark (0.2 eV and 25%, with differences under 50% off and 85% right in sign). Trends between faces are barely tested. No measured case had a halogen, a precursor or a large ligand, or was on Mo or a compound. In all 26 whole reactions that were checked against tabulated enthalpies (of metal halides, carbonyls and RuO₄), all four methods put the way from the gaseous precursor to the film too far uphill, by a mean 1.6 to 1.9 eV a molecule (47% to 57% of the mean size). Their spread doesn't show this error, and how it's shared among the steps is unknown."], "members": [{"member": "Mo(110)", "rev-vdW-DF2": 0.08, "r²SCAN+rVV10": 0.11, "optB88-vdW": 0.12, "RPBE": 0.2}, {"member": "Mo(111)", "rev-vdW-DF2": 0.14, "r²SCAN+rVV10": 0.18, "optB88-vdW": 0.08, "RPBE": 0.05}, {"member": "Mo(321)", "rev-vdW-DF2": -0.17, "r²SCAN+rVV10": -0.18, "optB88-vdW": -0.16, "RPBE": -0.22}], "agreement": {"margin": 0.05, "all methods but RPBE": {"on_each_member's_sign": {"agree": 3, "disagree": 0}, "on_each_pair's_order": {"agree": 2, "disagree": 0, "too_close_to_tell": 1}}, "all methods": {"on_each_member's_sign": {"agree": 2, "disagree": 0, "too_close_to_tell": 1}, "on_each_pair's_order": {"agree": 2, "disagree": 1}}, "r²SCAN+rVV10 against rev-vdW-DF2": {"on_each_member's_sign": {"agree": 3, "disagree": 0}, "on_each_pair's_order": {"agree": 3, "disagree": 0}, "mean_difference": 0.02, "mean_absolute_difference_as_percent_of_the_mean_size": 20.5, "mean_absolute_difference_in_changes_between_members_as_percent_of_their_mean_size": 16.1}, "optB88-vdW against rev-vdW-DF2": {"on_each_member's_sign": {"agree": 3, "disagree": 0}, "on_each_pair's_order": {"agree": 2, "disagree": 0, "too_close_to_tell": 1}, "mean_difference": -0.00333, "mean_absolute_difference_as_percent_of_the_mean_size": 28.2, "mean_absolute_difference_in_changes_between_members_as_percent_of_their_mean_size": 32.3}, "RPBE against rev-vdW-DF2": {"on_each_member's_sign": {"agree": 2, "disagree": 0, "too_close_to_tell": 1}, "on_each_pair's_order": {"agree": 2, "disagree": 1}, "mean_difference": -0.00667, "mean_absolute_difference_as_percent_of_the_mean_size": 66.7, "mean_absolute_difference_in_changes_between_members_as_percent_of_their_mean_size": 67.7}}}, {"quantity": "the barrier, as the rise from the reactants to the highest of them, the top and the products, in eV", "methods_and_checks": ["Plane-wave PAW DFT. rev-vdW-DF2 made the structures and vibrations, from starts that learned potentials proposed, and r²SCAN+rVV10, optB88-vdW and RPBE are single points on those structures. optB88-vdW is close kin to rev-vdW-DF2, so their agreement shows little, and RPBE has no dispersion, so it binds large fragments too weakly. A star marks what is adsorbed. Each fragment is alone in its cell on a clean face, where a film that grows is crowded and rough. Energies are electronic, with no zero-point energy unless they say so. Against 15 barriers of small molecules on Ru, Rh, Ir and NiAl, derived from measurements (three are those of functionals that match molecular beams, one of them RPBE), the mean absolute error was 0.41 eV (46% of the mean size) in rev-vdW-DF2, 0.50 (55%) in r²SCAN+rVV10, 0.35 (39%) in optB88-vdW and 0.16 (18%) in RPBE. On average rev-vdW-DF2 put the 7 from the gas 0.56 eV (77%) too low, the 5 splittings on the surface 0.29 eV (31%) too low and the 3 recombinations 0.28 eV (22%) too high. In rev-vdW-DF2, 29 differences between them of over 0.2 eV (0.87 on average) were 58% off, and 86% had the right sign. So rev-vdW-DF2 missed our pass mark (0.2 eV and 25%, with differences under 50% off and 85% right in sign). RPBE met it. Trends between faces are barely tested. No measured case had a halogen, a precursor or a large ligand, or was on Mo or a silicide. In all 26 whole reactions that were checked against tabulated enthalpies (of metal halides, carbonyls and RuO₄), all four methods put the way from the gaseous precursor to the film too far uphill, by a mean 1.6 to 1.9 eV a molecule (47% to 57% of the mean size). Their spread doesn't show this error, and how it's shared among the steps is unknown."], "members": [{"member": "Mo(110)", "rev-vdW-DF2": 0.87, "r²SCAN+rVV10": 0.92, "optB88-vdW": 0.84, "RPBE": 0.82}, {"member": "Mo(111)", "rev-vdW-DF2": 0.73, "r²SCAN+rVV10": 0.83, "optB88-vdW": 0.64, "RPBE": 0.5}, {"member": "Mo(321)", "rev-vdW-DF2": 0.47, "r²SCAN+rVV10": 0.53, "optB88-vdW": 0.5, "RPBE": 0.65}], "agreement": {"margin": 0.05, "all methods but RPBE": {"on_each_member's_sign": {"agree": 3, "disagree": 0}, "on_each_pair's_order": {"agree": 3, "disagree": 0}}, "all methods": {"on_each_member's_sign": {"agree": 3, "disagree": 0}, "on_each_pair's_order": {"agree": 2, "disagree": 1}}, "r²SCAN+rVV10 against rev-vdW-DF2": {"on_each_member's_sign": {"agree": 3, "disagree": 0}, "on_each_pair's_order": {"agree": 3, "disagree": 0}, "mean_difference": 0.07, "mean_absolute_difference_as_percent_of_the_mean_size": 10.1, "mean_absolute_difference_in_changes_between_members_as_percent_of_their_mean_size": 12.5}, "optB88-vdW against rev-vdW-DF2": {"on_each_member's_sign": {"agree": 3, "disagree": 0}, "on_each_pair's_order": {"agree": 3, "disagree": 0}, "mean_difference": -0.03, "mean_absolute_difference_as_percent_of_the_mean_size": 7.2, "mean_absolute_difference_in_changes_between_members_as_percent_of_their_mean_size": 30.0}, "RPBE against rev-vdW-DF2": {"on_each_member's_sign": {"agree": 3, "disagree": 0}, "on_each_pair's_order": {"agree": 2, "disagree": 1}, "mean_difference": -0.0333, "mean_absolute_difference_as_percent_of_the_mean_size": 22.2, "mean_absolute_difference_in_changes_between_members_as_percent_of_their_mean_size": 102.5}}}]}